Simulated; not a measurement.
{"formula": "Cu3VTe3S", "space_group": "R3m", "property": "Raman spectrum", "method": {"name": "harmonic modes at Γ, from force constants, Born charges and Raman tensors by perturbation theory in r²SCAN, with Placzek's formula for a powder's areas at 532 nm and 300 K, off resonance", "program": "The DFT code, with our own scripts for the modes, their symmetries and their areas", "known_error": "In our tests on 40 insulators, half of 110 measured Raman lines were met within 1.4%, and nine in ten within 7%; the line of largest area was the one that is measured strongest in 8 of 10 crystals (whose spectra we took from memory), and no efficiency was set against a measured one."}, "notes": ["Strongest means of largest area. Widths aren't calculated, and a narrow line may stand taller.", "Only a few kinds of bond are examined in naming a mode's motion, so it may also stretch others.", "Copper's filled 3d levels lie too high in r²SCAN, which often makes the gap far too narrow, so the electrons' response may be several times too large.", "Stability away from Γ wasn't calculated.", "The values leave out spin–orbit coupling.", "The remaining notes are on the crystal's structure and ground state.", "r²SCAN puts Cu's and Ag's filled d levels too high, so such a compound's gap is typically 0.6 to 1.1 eV too narrow, and can close."], "caution": "Some of these results are doubtful; see the notes after them.", "structure": {"cell": {"a": 8.055, "c": 10.308}, "sites": [["Cu", "9b", 0.1599, 0.8401, 0], ["V", "3a", 0, 0, 0.1677], ["Te", "9b", 0.1727, 0.8273, 0.2496], ["S", "3a", 0, 0, 0.9538]], "relaxed_in": "r²SCAN", "starting_structure": "a calculated one, made by putting other elements into a structure from the Materials Project or the Crystallography Open Database and relaxing it with the learned potential PET-OMat"}, "values": {"lines_allowed_by_symmetry": 12, "strongest_line_cm-1": 217, "strongest_line_percent_of_area": 39, "strongest_line_efficiency_1e-9_per_cm_per_sr": 11000, "total_efficiency_1e-9_per_cm_per_sr": 27000, "lines": [{"frequency_cm-1": 73, "symmetry": "E", "area_percent_of_strongest": 4, "kinetic_energy_and_motion": "Cu 48%, Te 47%"}, {"frequency_cm-1": 112, "symmetry": "E", "area_percent_of_strongest": 25, "kinetic_energy_and_motion": "Te 66%, Cu 29%"}, {"frequency_cm-1": 129, "symmetry": "A1", "area_percent_of_strongest": 54, "kinetic_energy_and_motion": "Te 62%, Cu 18%"}, {"frequency_cm-1": 154, "symmetry": "E", "area_percent_of_strongest": 10, "kinetic_energy_and_motion": "Cu 65%, Te 28%"}, {"frequency_cm-1": 156, "symmetry": "E", "area_percent_of_strongest": 30, "kinetic_energy_and_motion": "Te 51%, Cu 44%"}, {"frequency_cm-1": 162, "symmetry": "A1", "area_percent_of_strongest": 14, "kinetic_energy_and_motion": "Cu 81%"}, {"frequency_cm-1": 174, "symmetry": "A1", "area_percent_of_strongest": "<1", "kinetic_energy_and_motion": "Cu 69%, Te 31%"}, {"frequency_cm-1": 177, "symmetry": "E", "area_percent_of_strongest": 2, "kinetic_energy_and_motion": "Cu 65%, Te 33%"}, {"frequency_cm-1": 217, "symmetry": "A1", "area_percent_of_strongest": 100, "kinetic_energy_and_motion": "Te 40%, V 31%, S 27%"}, {"frequency_cm-1": 282, "symmetry": "E", "area_percent_of_strongest": 4, "kinetic_energy_and_motion": "S 62%, V 16%, Cu 16%; stretches Cu–S"}, {"frequency_cm-1": 313, "symmetry": "E", "area_percent_of_strongest": 6, "kinetic_energy_and_motion": "V 64%, S 22%"}, {"frequency_cm-1": 420, "symmetry": "A1", "area_percent_of_strongest": 6, "kinetic_energy_and_motion": "S 57%, V 41%; stretches V–S"}], "optical_modes_by_where_symmetry_allows_them": {"Raman and infrared": "5A1 + 7E", "neither Raman nor infrared": "2A2"}, "mean_electronic_permittivity": 9.48}, "ground_state": {"method": "r²SCAN", "program": "dft", "energy_above_hull_meV_per_atom": 3, "magnetic_order": "none"}, "notes_on_the_results": {"notes": ["In the vibration at 217 cm⁻¹, with the largest move of an atom taken as 0.1 Å, the first-order changes of length include +0.06 Å for V–Te (2.55 Å long).", "With a least direct gap of only 1.09 eV in r²SCAN, the Raman strengths are rough, and in our test a gap of 1.2 eV gave ZnO the wrong strongest line. They grow fast as a gap narrows, so any error in the gap shows in them, and a laser of 2.33 eV that is near the real gap, or above it, gives other strengths, by resonance.", "Polar modes are given at their transverse frequencies, with only the Raman area that is scattered within about 15 cm⁻¹ of those. Their longitudinal and oblique waves scatter at other frequencies, up to 425 cm⁻¹, and are left out of the lines, the total and the shares."]}, "run_times": {"this_property": ["r²SCAN DFPT Γ-point phonons, permittivity and Born charges with their ground state (8 atoms, 112 k-points, 250-point k-mesh for the density and further k-points of its own for the field's response): 66 s on 16 vCPUs (AMD EPYC).", "r²SCAN DFPT Raman tensors and χ⁽²⁾ with their ground state (8 atoms, 4×4×4 k-mesh, 6×6×6 k-mesh for the density and further k-points of its own for the field's response): 90 s on 16 vCPUs (AMD EPYC).", "Together these used 42 vCPU-minutes."]}}